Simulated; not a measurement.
{"formula": "NdAg2In", "space_group": "Fm-3m", "property": "thermal expansion", "method": {"name": "the quasi-harmonic approximation to first order (Grüneisen's relation), by finite displacements in r²SCAN", "program": "Our DFT code for the forces and stresses, with our own scripts for the phonons and their sums", "known_error": "In our test of r²SCAN on 24 metals, mostly elements, the mean coefficient near 300 K was typically 10% from the measured one, and nine in ten were within 27%."}, "notes": ["The phonons are frozen waves at 5 special wavevectors, in supercells of up to 16 atoms, with the crystal pulled and pushed by up to 0.8%.", "The modes and the stiffness are kept as at 0 K, so above 300 K a real crystal's coefficient usually rises further than these do.", "The full quasi-harmonic approximation, which lets the crystal soften as it swells, is no surer than the first order. Here the full approximation takes each frequency as a straight line in the strain. In our test on seven cubic crystals, a fifth to a third of its rise over the first-order value came from that simplification.", "The listed modes are at the volume of 0 K, and their Grüneisen parameters are for pressure from all sides. A single mode's is less sure than a group's, above all at a low frequency.", "Left out are defects, melting and other changes of phase, and any anharmonicity beyond the modes' shift with strain.", "A mean coefficient is over the directions, and at one temperature unless a range is named. The bulk moduli are Reuss's bound. Those at 0 and 300 K are the static lattice's at those temperatures' volumes, so they have only the softening that comes from swelling. The modes are grouped by frequency, and their Grüneisen parameters are weighted by heat capacity. Those, the thermal pressures and any compliances are at the volume of 0 K with zero-point motion, and the mean coefficient is the thermal pressure over three times the modulus there.", "Wavevectors q are in the reciprocal axes of the conventional cell.", "Our tests of these vibrations against measurement had no crystal with a partly filled 4f shell in the core.", "The remaining notes are on the crystal's structure and ground state.", "Nd is calculated as trivalent, with its 4f electrons held in the core, so their moment and levels are left out. Its PAW file is pslibrary's, regenerated with an added f projector that was set by agreement with VASP."], "structure": {"cell": {"a": 7.086}, "sites": [["Nd", "4a", 0, 0, 0], ["Ag", "8c", 0.25, 0.25, 0.25], ["In", "4b", 0.5, 0.5, 0.5]], "relaxed_in": "r²SCAN", "starting_structure": "a measured one from the Crystallography Open Database"}, "values": {"mean_linear_expansion_at_300_K_1e-6_per_K": 18.1, "mean_linear_expansion_by_temperature_1e-6_per_K": {"100 K": 15.9, "200 K": 17.7, "300 K": 18.1, "400 K": 18.2, "500 K": 18.3, "700 K": 18.4, "1000 K": null, "1300 K": null}, "mean_linear_expansion_from_300_to_1000_K_1e-6_per_K": null, "fully_quasi_harmonic_expansion_at_300_K_1e-6_per_K": 21, "electrons_part_of_expansion_1e-6_per_K": 0.1, "mean_gruneisen_parameter_at_300_K": 2.28, "mean_frequency_by_third_of_the_modes_cm-1": {"lowest": 51, "middle": 89, "highest": 129}, "gruneisen_parameter_by_third_of_the_modes": {"lowest": 2.5, "middle": 2.2, "highest": 2.2}, "part_of_mean_expansion_by_third_of_the_modes_1e-6_per_K": {"lowest": 6.6, "middle": 5.8, "highest": 5.6}, "thermal_pressure_at_300_K_MPa_per_K": 4.2, "zero_point_swelling_percent_of_volume": 0.34, "volume_at_300_K_Å3_per_atom": 22.61, "density_at_300_K_g_per_cm3": 8.72, "static_bulk_modulus_GPa": 78, "bulk_modulus_at_0_K_GPa": 77, "bulk_modulus_at_300_K_GPa": 73, "heat_capacity_at_constant_pressure_at_300_K_J_per_K_mol_atoms": 25.7, "specific_heat_at_300_K_J_per_g_K": 0.216, "electrons_part_of_heat_capacity_J_per_K_mol_atoms": 0.2, "calculated_wavevectors": [{"at": "q = (1/4, 1/4, 1/4)", "percent_of_zone": 12.5, "modes_as_cm-1_and_gruneisen_parameter": [[30, 2.4], [30, 2.4], [57, 2.7], [76, 2.3], [76, 2.3], [77, 2.0], [99, 2.4], [103, 2.6], [103, 2.6], [133, 2.0], [136, 1.9], [136, 1.9]]}, {"at": "q = (1/2, 0, 0)", "percent_of_zone": 12.5, "modes_as_cm-1_and_gruneisen_parameter": [[32, 4.1], [32, 4.1], [68, 1.8], [68, 1.8], [68, 2.3], [86, 2.3], [95, 2.4], [102, 2.5], [102, 2.5], [127, 2.0], [141, 2.0], [141, 2.0]]}, {"at": "q = (3/4, 1/4, 1/4)", "percent_of_zone": 37.5, "modes_as_cm-1_and_gruneisen_parameter": [[35, 3.0], [39, 3.0], [61, 1.9], [76, 1.9], [76, 2.3], [84, 2.1], [94, 2.2], [100, 2.3], [104, 2.4], [131, 2.2], [139, 2.1], [142, 2.1]]}, {"at": "q = (1/2, 1/2, 0)", "percent_of_zone": 25.0, "modes_as_cm-1_and_gruneisen_parameter": [[33, 1.8], [46, 3.0], [47, 2.2], [75, 1.8], [85, 2.2], [86, 2.3], [98, 2.3], [99, 2.3], [103, 2.3], [133, 2.1], [136, 2.1], [139, 2.1]]}, {"at": "W", "percent_of_zone": 12.5, "modes_as_cm-1_and_gruneisen_parameter": [[38, 3.1], [51, 2.6], [51, 2.6], [65, 1.7], [80, 2.5], [86, 2.1], [89, 1.9], [89, 1.9], [113, 2.5], [138, 2.2], [138, 2.2], [140, 2.1]]}]}, "measured": ["Measured: volume 21.84 Å³/atom (diffraction)."], "ground_state": {"method": "r²SCAN", "program": "our DFT code", "energy_above_hull_meV_per_atom": 0, "magnetic_order_without_4f_moments": "none"}, "notes_on_the_results": {"notes": ["As a check, a set that samples the zone more coarsely (3 special wavevectors, in supercells of up to 16 atoms) gives a mean coefficient of 18.1 × 10⁻⁶/K and a mean Grüneisen parameter of 2.28, both at 300 K. Both sets were chosen from the lattice alone, since none of the learned potentials could guide the choice.", "By 1000 K its mean length has changed by over 1.7%, beyond which this first-order theory isn't trusted. At face value, and if the crystal stays solid, its mean coefficients in 10⁻⁶/K are 18.5 at 1000 K, 18.6 at 1300 K and an average of 18.4 from 300 to 1000 K, none of which is counted as a result.", "In the coarser set of wavevectors, the Grüneisen parameters of the groups of modes differ by up to 0.01, and their mean frequencies by up to 1%.", "No mode at these wavevectors has a negative Grüneisen parameter.", "In DFT the crystal has no imaginary mode at the wavevectors that were calculated for these numbers, at the volume that it has at rest. The electrons are smeared by 0.25 eV, which can hide an instability that comes from states near the Fermi level. But in the learned potential PET-OMat, which relaxes the structure in place of DFT, the crystal has an imaginary mode of 26i cm⁻¹ at rest or under a slight strain. None of the distortions that DFT tried, which a separate search in learned potentials chose and which were frozen in with nothing relaxed, lowers its energy by as much as 0.3 meV per atom. If it has a very soft mode after all, so few wavevectors miss what that adds.", "The expansion and the heat capacity lack the part of the 4f electrons that are held in the core.", "A separate calculation of its harmonic spectrum, by frozen waves, found no imaginary mode at its own wavevectors."]}, "run_times": {"this_property": ["The learned potential PET-OMat, relaxation, and quasi-harmonic phonons in supercells (4-atom unit cell): 28 s on 4 vCPUs (AMD EPYC).", "The learned potential PET-OMat, search for soft phonons and shears in small supercells, with nothing relaxed (4-atom unit cell, 11 irreducible q-points): 19 s on 4 vCPUs (AMD EPYC).", "The learned potential PET-MAD, search for soft phonons and shears in small supercells, with nothing relaxed (4-atom unit cell, 11 irreducible q-points): 27 s on 4 vCPUs (AMD EPYC).", "Our DFT code, r²SCAN single point, 12 runs: from 14 s (4 atoms, 12×12×12 k-mesh) to 32 s (8 atoms, 490 k-points) on 4 vCPUs (Intel Xeon), summing to 4.0 min.", "Our DFT code, r²SCAN single point, 24 runs: from 18 s to 67 s (both of those: 16 atoms, 84 k-points) on 16 vCPUs, summing to 16 min.", "Together these used 4.6 vCPU-hours."]}}